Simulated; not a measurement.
{"formula": "CaTi4(PO4)6", "space_group": "R-3", "property": "refractive index and optical absorption", "method": {"name": "r²SCAN by independent particles, moved to HSE06's gap, without excitons, local fields, phonons or spin–orbit coupling", "program": "dft", "known_error": "In our tests on 54 crystals with direct gaps over 1.2 eV, it missed the refractive index measured below the gap by 3% on average, while Abbe numbers were about a quarter too high, and absorption near the edge was often only half the measured."}, "notes": ["The onsets share the error of HSE06's gap. In our tests on 35 oxides of early transition metals to which it gave over 4 eV, HSE06's gap was always wider than the measured one, mostly an edge of absorption, by 1.0 eV on average.", "Coordinates of k are in the reciprocal axes of the conventional cell.", "The remaining notes are on the crystal's structure and ground state.", "In a wide-gap oxide of Ti, V, Nb, Ta, Mo or W, the gap in r²SCAN is typically 0 to 15% below the measured edge of absorption, by our tests."], "structure": {"cell": {"a": 8.403, "c": 22.039}, "sites": [["Ca", "3a", 0, 0, 0], ["Ti", "6c", 0, 0, 0.1479], ["Ti", "6c", 0, 0, 0.3583], ["P", "18f", 0.0055, 0.2873, 0.7477], ["O", "18f", 0.0015, 0.812, 0.1929], ["O", "18f", -0.0088, 0.8171, 0.9135], ["O", "18f", 0.0665, 0.2134, 0.6949], ["O", "18f", 0.0671, 0.2164, 0.4047]], "relaxed_in": "r²SCAN", "starting_structure": "a calculated one from the Materials Project"}, "values": {"refractive_index_at_long_wavelengths": 1.82, "electronic_permittivity": 3.3, "refractive_index_at_589_nm": 1.86, "birefringence_at_long_wavelengths": 0.002, "birefringence_at_589_nm": 0.0, "abbe_number": 24, "onset_of_direct_absorption_at_1_per_μm_eV": 4.64, "onset_above_band_gap_eV": 0.0, "onset_of_direct_absorption_at_10_per_μm_eV": 4.69, "direct_absorption_at_589_nm_per_μm": 0, "efficiency_of_an_ideal_solar_cell_0.5_μm_thick_by_direct_absorption_percent": 0.0}, "ground_state": {"method": "r²SCAN", "program": "dft", "energy_above_hull_meV_per_atom": 0, "magnetic_order": "none"}, "notes_on_the_results": {"notes": ["Every transition is moved up by 1.31 eV, which makes the least direct gap 4.64 eV, as in HSE06. That is also its band gap.", "The transition across r²SCAN's least direct gap, at the zone-boundary point k = (0, 0.5, 1), is weak: its Kane energy 2|p|²/m is 0.07 eV, as a mean over polarisations (0.06 across c and 0.08 along c). That is summed over the 2 transitions within about 0.03 eV of the lowest. The first transition at that point whose mean Kane energy is 1 eV or more lies 0.61 eV higher. But absorption is strong just above that gap, so the transition across the least direct gap doesn't describe the edge.", "Up to 12 eV, the mean ε₂, smoothed, has peaks of 5.2 at 5.5 eV, 1.9 at 8.7 eV and 1.7 at 10.4 eV."]}, "run_times": {"this_property": ["HSE06 single point with band energies (35 atoms, 16 k-points, bands at 1 k-point): 87 s on 16 vCPUs (AMD EPYC).", "r²SCAN single point with independent-particle optics, 2 runs (35 atoms, 50 k-points): 18 s (1 k-point for the optics, 79 empty bands) and 2.7 min (124 empty bands) on 16 vCPUs (AMD EPYC).", "Together these used 71 vCPU-minutes."]}}